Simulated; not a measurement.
{"title": "Ga dissolved in CuAl₂", "series": ["Ga in intermetallic compounds, on a host atom's site", "Guests in CuAl₂, on the Al site", "Guests in CuAl₂, on the Cu site"], "method": "Plane-wave PAW DFT in our DFT code, in a neutral periodic cell of the ideal crystal, of fixed size, at 0 K, with no zero-point energy or spin–orbit coupling. The learned potential PET-MAD-S 1.6 proposed starting structures, and gives none of the values. r²SCAN relaxed them with quicker settings: a 2×2×2 k-mesh, a smearing of 0.2 eV, coarser grids, larger cores for a host's late metals, and plane waves that fade out around 390 eV. r²SCAN's energies are single points at those structures, on a 6×6×5 mesh (interpolated from a coarser one) with that cutoff at 450 eV and a search for lower electronic and magnetic states, and are extrapolated from a smearing of 0.1 eV to none. PBEsol, RPBE and optB86b-vdW gave single points on the coarse mesh, with spin only where r²SCAN has moments and with those structures stretched to each one's own lattice, and take r²SCAN's correction for the mesh.", "definitions": "A solution energy is that of putting one guest atom in the crystal, and is positive where that costs energy. The guest comes from orthorhombic (α) Ga. A removed host atom goes to a reservoir at either of two limits. Each is where the host meets that pure element (face-centred cubic Cu; face-centred cubic Al) or, if that comes first, where the other element's vacancies cost nothing. Each method has its own limits, which are named as in r²SCAN. These are outer bounds, which ignore antisites, the host's other compounds and any that the guest would form. A relaxation volume is by how much the defect would swell the crystal at a fixed shape (which the bulk modulus also assumes), from the cell's pressure. The strain energy is roughly what that swelling would take off the solution energy, and hasn't been taken off. A route's highest saddle includes the making of any vacancy, and so is its activation energy in equilibrium, along its easiest direction. Routes and sites that aren't listed aren't compared, and may be lower.", "known_errors": "These solution energies haven't been checked against measurements. In compounds, activation energies were on average 51% off the measured ones, and 9 of 10 were too high. That misses our mark for the values. In tests, a final mesh 1.6 times as dense moved 9 solution energies by 0.03 eV on average (0.9% of their size, and 0.06 eV at most). Cells of twice the size moved 15 solution energies by 0.05 eV on average (1.4% of their size, and 0.19 eV at most). VASP in our DFT code's place moved 9 solution energies by 0.01 eV on average (0.3% of their size, and 0.03 eV at most).", "doubts": ["Some of these results are doubtful; see the notes after them."], "host": {"name": "CuAl₂", "structure": "the θ phase", "space_group": "I4/mcm (140)", "r²SCAN lattice constants, Å": [6.001, 6.001, 4.801], "r²SCAN bulk modulus, GPa": 114, "supercell": "96 sites, at least 12 Å from their images", "formation energy, eV per atom": {"r²SCAN": -0.16, "PBEsol": -0.17, "RPBE": -0.15, "optB86b-vdW": -0.16}, "r²SCAN mean Bader charges, e": {"Cu": -2.1, "Al": 1.06}, "r²SCAN chemical potentials, in eV from the pure elements'": {"Cu-rich": {"Cu": 0.0, "Al": -0.24}, "Al-rich": {"Cu": -0.48, "Al": 0.0}}}, "sites": {"on the Cu site": {"solution energy, eV": {"against pure Cu": {"r²SCAN": 0.81, "PBEsol": 0.69, "RPBE": 0.68, "optB86b-vdW": 0.67}, "Cu-rich": {"r²SCAN": 0.81, "PBEsol": 0.69, "RPBE": 0.68, "optB86b-vdW": 0.67}, "Al-rich": {"r²SCAN": 0.33, "PBEsol": 0.17, "RPBE": 0.23, "optB86b-vdW": 0.19}}, "agreement": "r²SCAN, PBEsol, RPBE and optB86b-vdW put its value against pure Cu from 0.67 to 0.81 eV, a spread of 17% of r²SCAN's value.", "in r²SCAN": {"guest's nearest atoms' distances, Å": {"Cu": [2.38, 2.38], "Al": [2.66, 2.66, 2.66, 2.66, 2.67, 2.67, 2.67, 2.67]}, "guest's Bader charge, e": -1.63, "guest's Bader volume, Å³": 22.0, "guest's moment, μB": 0.0, "relaxation volume, Å³": 6.9, "those distances in the perfect crystal, Å": {"Cu": [2.4, 2.4], "Al": [2.56, 2.56, 2.56, 2.56, 2.56, 2.56, 2.56, 2.56]}, "guest's distance from the site, Å": 0.0, "largest move of a host atom, Å": 0.11, "strain energy of the fixed cell, eV": 0.01, "atoms around the guest (x y z from it, Å)": "Cu 0.00 0.00 -2.38; Cu 0.00 0.00 2.38; Al -0.98 -2.14 -1.25; Al -2.14 -0.98 1.25; Al 0.98 2.14 -1.25; Al 0.98 -2.14 1.25; Al 2.14 -0.98 -1.25; Al -2.14 0.98 -1.25; Al -0.98 2.14 1.25; Al 2.14 0.98 1.25"}}, "on the Al site": {"solution energy, eV": {"against pure Al": {"r²SCAN": 0.23, "PBEsol": 0.13, "RPBE": 0.17, "optB86b-vdW": 0.17}, "Cu-rich": {"r²SCAN": -0.01, "PBEsol": -0.13, "RPBE": -0.06, "optB86b-vdW": -0.07}, "Al-rich": {"r²SCAN": 0.23, "PBEsol": 0.13, "RPBE": 0.17, "optB86b-vdW": 0.17}}, "agreement": "r²SCAN, PBEsol, RPBE and optB86b-vdW put its value against pure Al from 0.13 to 0.23 eV, a spread of 43% of r²SCAN's value.", "in r²SCAN": {"guest's nearest atoms' distances, Å": {"Cu": [2.57, 2.57, 2.57, 2.57], "Al": [2.65, 2.86, 2.87, 3.06, 3.07, 3.07, 3.07, 3.21, 3.21, 3.23, 3.23]}, "guest's Bader charge, e": -0.26, "guest's Bader volume, Å³": 17.3, "guest's moment, μB": 0.0, "relaxation volume, Å³": 0.6, "those distances in the perfect crystal, Å": {"Cu": [2.56, 2.56, 2.56, 2.56], "Al": [2.7, 2.85, 2.85, 3.07, 3.07, 3.07, 3.07, 3.19, 3.19, 3.19, 3.19]}, "guest's distance from the site, Å": 0.04, "largest move of a host atom, Å": 0.04, "strain energy of the fixed cell, eV": 0.0, "atoms around the guest (x y z from it, Å)": "Cu -0.93 -2.08 1.20; Cu -0.93 -2.08 -1.20; Cu 2.08 0.93 1.20; Cu 2.08 0.94 -1.20; Al -1.87 1.87 0.00; Al 1.12 -1.11 2.39; Al 1.12 -1.11 -2.39; Al -1.88 -0.02 2.42; Al -1.88 -0.02 -2.42; Al 0.03 1.89 2.42; Al 0.03 1.89 -2.42; Al -3.00 -1.14 0.00; Al 1.14 3.00 0.00; Al 1.13 -3.03 0.00; Al 3.03 -1.12 0.00"}}}, "compared": {"Cu-rich": {"lowest of these sites": {"r²SCAN": "Al site", "PBEsol": "Al site", "RPBE": "Al site", "optB86b-vdW": "Al site"}, "each route's highest saddle over the guest on its lowest site, eV": {"by Al vacancies": {"r²SCAN": 1.66, "PBEsol": 1.8, "RPBE": 1.59, "optB86b-vdW": 1.66}}}, "Al-rich": {"lowest of these sites": {"r²SCAN": "Al site", "PBEsol": "Al site", "RPBE": "Al site", "optB86b-vdW": "Al site"}, "each route's highest saddle over the guest on its lowest site, eV": {"by Al vacancies": {"r²SCAN": 1.9, "PBEsol": 2.06, "RPBE": 1.82, "optB86b-vdW": 1.9}}}}, "notes_on_the_results": {"doubts": ["The route by Al vacancies has doubts, which its own record lists."]}, "run_times": ["r²SCAN relaxation of the perfect supercell, in our DFT code (96 atoms): 31 s on 16 vCPUs (AMD EPYC).", "r²SCAN single points at the full cutoff, on the fine mesh with a search for lower electronic states, and on the coarse mesh, in our DFT code, 3 runs (96 atoms): 420 to 806 s each on 16 vCPUs (AMD EPYC, Intel Xeon).", "single points in PBEsol, RPBE, optB86b-vdW, in our DFT code, 3 runs (96 atoms): 53 to 225 s each on 8 vCPUs (AMD EPYC, Intel Xeon).", "relaxations of a reference crystal or molecule in each functional, in our DFT code, 8 runs (1 to 8 atoms): 5 to 183 s each on 8 vCPUs (AMD EPYC).", "a search for single sites' forms with the learned potential PET-MAD-S 1.6, which only proposes structures, 2 runs (96 atoms): 44 to 96 s each on 4 vCPUs (AMD EPYC, Intel Xeon).", "r²SCAN relaxations of one site, in our DFT code, 2 runs (96 atoms): 40 to 62 s each on 8 vCPUs (AMD EPYC, Intel Xeon)."]}